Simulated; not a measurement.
{"formula": "Y2O3", "space_group": "Ia-3", "property": "relaxed structure and ground state", "method": {"name": "MS2", "program": "VASP 6.6.1", "in_general": "The crystal is relaxed with density functional theory in VASP, a plane-wave PAW code, using MS2, a meta-GGA functional, with spin. DFT starts from a learned potential's guess (PET-MAD or PET-OMat) where that lies near the starting structure, and from the starting structure too where the guess goes far. A few collinear magnetic orders are tried wherever a moment survives, and the relaxation keeps the starting symmetry unless such an order lowers it. All this is at 0 K, for perfectly ordered crystals, without zero-point energy, spin–orbit coupling, a Hubbard U or long-range dispersion forces. VASP gives the energies, forces and stresses, and our own optimiser moves the atoms and the cell, with the stress corrected for the finite cutoff. In our tests, runs on one structure settled in states up to 0.17 eV per atom apart, and volumes were up to 8% too small."}, "structure": {"cell": {"a": 10.591}, "sites": [["Y", "8a", 0, 0, 0], ["Y", "24d", 0.2823, 0, 0.25], ["O", "48e", 0.0985, 0.141, 0.6296]], "relaxed_in": "MS2", "starting_structure": "a measured one from the Crystallography Open Database", "before_relaxation": {"space_group": "Ia-3", "cell": {"a": 10.604}, "sites": [["Y", "8a", 0, 0, 0], ["Y", "24d", 0.2824, 0, 0.25], ["O", "48e", 0.0985, 0.1405, 0.6306]]}}, "values": {"volume_Å3_per_atom": 14.85, "density_g_per_cm3": 5.05, "formation_energy_eV_per_atom": -3.678, "band_gap_eV": 4.36, "least_direct_gap_eV": 4.39, "magnetic_order": "none"}, "measured": ["Measured at 295 K: a = 10.604 Å (Ferreira et al., Journal of Synchrotron Radiation, 2005; COD 1513300). The relaxed volume is 0.4% smaller. In the measured cell, the relaxed fractional coordinates put every atom within 0.02 Å of its measured place."], "notes_on_the_results": {"notes": ["Relaxed Y₂O₃: space group Ia-3, 40 atoms in the primitive cell, 14.85 Å³ per atom, 5.05 g/cm³", "Neighbours: Y1 has 6 O at 2.28 Å [YO₆ octahedron, angles 80 to 100°]. Y2 has 6 O (2 at 2.24, 2 at 2.26 and 2 at 2.33 Å). O has 4 Y at 2.24 to 2.33 Å. The shortest Y–Y distance is 3.51 Å.", "Formation energy: −3.678 eV per atom, from hcp Y (space group P6_3/mmc, ferromagnetic in MS2, unlike the real metal) and O₂ molecules.", "Magnetism: no moments survive from a start with parallel spins.", "Band gap (MS2): 4.36 eV, indirect, from a point near k = (0.53, 0, 0) to Γ. The least direct gap is 4.39 eV, at Γ. Here k is in the reciprocal axes of the conventional cell."]}, "run_times": {"this_calculation": ["The learned potential PET-MAD, first guess at the structure, which DFT may not use (40 atoms): 13 s on 4 vCPUs (AMD EPYC).", "VASP, MS2 single point (40 atoms, 2×2×2 k-mesh, spin-polarised, light settings): 20 min on 4 vCPUs (AMD EPYC).", "VASP, MS2 single point (40 atoms, 32 k-points): 4.3 min on 16 vCPUs (AMD EPYC).", "The learned potential PET-OMat, finite-difference Hessian to precondition DFT's relaxation (40 atoms): 10 s on 4 vCPUs (Intel Xeon).", "VASP, MS2 relaxation (40 atoms, 2×2×2 k-mesh, 3 steps): 6.8 min on 16 vCPUs (AMD EPYC).", "VASP, MS2 single point with band energies (40 atoms, 3×3×3 k-mesh, bands at 57 k-points): 27 min on 16 vCPUs (Intel Xeon).", "Together these used 11 vCPU-hours."]}}